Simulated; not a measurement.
{"formula": "TaMo3", "space_group": "P4/nmm", "property": "optical response and colour of a metal", "method": {"name": "r²SCAN", "program": "dft", "known_error": "In our tests on 21 metals, its reflectance near 633 nm missed the measured one by 4 percentage points in the median, but by 19 to 28 in copper, TiN and AuAl₂, and in an earlier test by 38 in VN."}, "notes": ["The spectrum is that of independent particles, without local fields or spin–orbit coupling. The free electrons' damping isn't calculated, but taken as 0.1 eV. The transitions between bands are smeared by 0.1 eV, and their lifetimes, which would smooth peaks and dips, are left out.", "A reflectance is a flat surface's at normal incidence, and the colour is that of its mirror reflection in daylight. They and ε are means over polarisations. The film is free-standing and has that mean ε, and the sunlight is AM1.5G. The sphere is far smaller than the wavelength, and a value for a range is a mean over photon energy.", "The lowest plasmon is taken as the first energy at which ε₁ rises through zero with an ε₂ under 2, or under 5 if that zero is sharp. The strongest peak of energy loss can lie far higher. Over 8 eV ε₁ often grazes zero, so the plasmon can be many eV wide, and another zero could have counted. Its energy hasn't been tested against measurement."], "structure": {"origin_choice": 2, "cell": {"a": 3.179, "c": 12.798}, "sites": [["Ta", "2c", 0.25, 0.25, 0.1889], ["Mo", "2c", 0.25, 0.25, 0.4373], ["Mo", "2c", 0.25, 0.25, 0.6823], ["Mo", "2c", 0.25, 0.25, 0.9403]], "relaxed_in": "r²SCAN", "starting_structure": "a calculated one from the Alexandria database"}, "values": {"unscreened_plasma_energy_of_free_electrons_eV": 6.56, "least_unscreened_plasma_energy_over_polarisations_eV": 6.18, "polarisation_of_plasmon_and_onset": "none, as they are those of the mean ε", "lowest_plasmon_eV": 10.92, "interband_onset_eV": null, "reflectance_percent": {"450 nm": 57, "550 nm": 58, "633 nm": 60, "650 nm": 61}, "permittivity_at_633_nm": {"ε1": -1.2, "ε2": 29}, "interband_ε2": {"0.5 eV": 44, "0.75 eV": 60, "1 eV": 40, "1.25 eV": 36, "1.5 eV": 34, "2 eV": 28, "3 eV": 23, "5 eV": 20}, "plasmonic_quality_−ε1/ε2_at_633_nm": 0.04, "colour_CIELAB": {"L*": 81, "a*": 1, "b*": 2, "C*": 2}, "sunlight_absorbed_by_an_opaque_piece_percent": 35, "daylight_through_a_10_nm_film_percent": 15, "width_of_hyperbolic_range_eV": 0.0, "absorption_of_a_small_sphere_in_water_um2_per_um3": {"400 to 700 nm": 9.9, "700 to 1350 nm": 3.8}, "mean_interband_ε2_from_800_to_2500_nm": 43}, "ground_state": {"method": "r²SCAN", "program": "dft", "energy_above_hull_meV_per_atom": 0, "magnetic_order": "none"}, "notes_on_the_results": {"notes": ["The free electrons' plasma energy is 6.56 eV (6.7 across c and 6.2 along c). The mean ε₁ first rises through zero at 2.08 eV, but with an ε₂ of 28 that is too damped to count as a plasmon. The lowest zero that is sharp, or has little loss, is the plasmon at 10.92 eV.", "The mean ε₂ of the transitions between bands is already over 1 at 0.3 eV, the lowest energy that is looked at, so no onset is given. A clear window, in which it stays under 1 just above the plasmon, is looked for only where the plasmon lies under 5 eV.", "The absorption of a small sphere of it in water has no strong, clear peak between 0.5 and 5 eV, but rises to 25 μm² per μm³ by 5 eV. The sphere's plasmon needs ε₁ near −3.5 and a small ε₂.", "From 2.80 eV to 3.26 eV, ε₁ is negative for one polarisation and positive for another, and that is the widest of several such stretches. But to count as hyperbolic it has to be larger in size than ε₂ in both, and no such range is 0.05 eV wide. Within that stretch it comes nearest at 3.17 eV, where ε is −0.85 + 23i across c and 0.85 + 24i along c."]}, "run_times": {"this_property": ["r²SCAN single point with independent-particle optics (8 atoms, 484 k-points, 242-point k-mesh for the optics, 136 bands, k·p interpolation between the k-points): 3.1 min on 4 vCPUs (Intel Xeon)."]}}